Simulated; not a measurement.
{"formula": "CsKCrO4", "space_group": "P2_1/m", "property": "spin–orbit splittings at the band edges", "method": {"name": "r²SCAN with spin–orbit coupling", "program": "dft", "known_error": "In our tests on 11 semiconductors with no atom heavier than tellurium, r²SCAN's split-off energies were typically 5% under the measured ones (in Carrier and Wei, arXiv:cond-mat/0403409), while its gaps are usually too narrow, and its spin splittings have had only one test against measurement (Sakano et al., arXiv:1205.3005)."}, "notes": ["The bands, and so the gap, were made self-consistent with spin–orbit coupling, with no atom moved.", "The crystal has an inversion, which with time reversal keeps every level twofold, so no band's spins are split.", "Coordinates of k are in the reciprocal axes of the conventional cell.", "The remaining notes are on the crystal's structure and ground state.", "In a chromate or an alkali metal's vanadate, the gap in r²SCAN can be too wide, as four were by 15 to 23% in our tests."], "structure": {"cell": {"a": 5.504, "b": 6.027, "c": 8.331, "beta": 104.62}, "sites": [["Cs", "2e", 0.189, 0.25, 0.1153], ["K", "2e", 0.7927, 0.25, 0.4822], ["Cr", "2e", 0.3903, 0.25, 0.72], ["O", "2e", 0.3072, 0.25, 0.5141], ["O", "2e", 0.6975, 0.25, 0.7829], ["O", "4f", 0.2773, 0.0268, 0.7868]], "relaxed_in": "r²SCAN", "starting_structure": "a calculated one from the Alexandria database"}, "values": {"r²SCAN_gap_without_the_coupling_eV": 3.48, "r²SCAN_gap_with_the_coupling_eV": 3.48, "valence_top_at": "zone-boundary point k = (0.5, 0, −0.5)", "conduction_bottom_at": "near k = (0.5, 0.42, −0.5)", "valence_spin_splitting_meV": 0, "valence_spin_splitting_coefficient_α_eV_Å": 0, "conduction_spin_splitting_meV": 0, "conduction_spin_splitting_coefficient_α_eV_Å": 0}, "ground_state": {"method": "r²SCAN", "program": "dft", "energy_above_hull_meV_per_atom": 15, "magnetic_order": "none"}, "notes_on_the_results": {"notes": ["Without the coupling, neither edge is a threefold level that lies clear of the other bands, so no split-off energy is given."]}, "run_times": {"this_property": ["r²SCAN+SOC single point with band energies (14 atoms, 36 k-points, with a search for the band edges over many further k-points): 7 s on 16 vCPUs (AMD EPYC)."]}}